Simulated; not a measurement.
{"formula": "MgIrGe", "space_group": "P4/nmm", "property": "Mössbauer parameters", "of": {"nucleus": "193Ir"}, "method": {"name": "r²SCAN", "program": "dft", "known_error": "These runs use's own PAW data, which differ from the ground state's."}, "notes": ["Spin–orbit coupling is left out, which can move the gradients at and beside Ir. In our tests it moved some heavy elements' by next to nothing, and Bi's in Bi₂Se₃ by over half."], "caution": "The crystal's structure or ground state is in some doubt; see the notes after the results.", "values": {"sites": {"Ir": {"isomer_shift_mm_per_s": -0.52, "quadrupole_splitting_mm_per_s": 0.87, "Vzz_1e21_V_per_m2": 5.65, "asymmetry": 0, "Vzz_axis": "along c"}}}, "structure": {"origin_choice": 2, "cell": {"a": 4.1, "c": 6.115}, "sites": [["Mg", "2c", 0.25, 0.25, 0.3104], ["Ir", "2a", 0.75, 0.25, 0], ["Ge", "2c", 0.25, 0.25, 0.7577]], "relaxed_in": "r²SCAN", "starting_structure": "a calculated one from the Alexandria database"}, "ground_state": {"method": "r²SCAN", "program": "dft", "energy_above_hull_meV_per_atom": 60, "magnetic_order": "none"}, "notes_on_the_results": {"notes": ["The parameters are for atoms at rest. Velocities are for the γ ray of 73 keV. The splitting has the sign of eQVzz, for the ground level's tabulated quadrupole moment Q of +751 mb (Stone, IAEA, INDC(NDS)-0833, 2021).", "By Löwdin's projections in the DFT code, Ir's d orbitals hold 8.25 electrons, and dxy + dx²−y² − (dxz + dyz)/2 − dz² is −0.17, with z along the axis of Vzz. These counts move charge from anions to cations, so they compare only between sites with like neighbours, and to about 0.03 electron. A positive imbalance makes Vzz more positive, but uneven p orbitals, which aren't counted, often outweigh it.", "The isomer shift is against Ir metal, from the density at the nucleus by a straight line that is fitted to the measured shifts of 7 sites. So few sites make the known error itself unsure, and five of them are complex ions, which we calculated in salts of our own choice.", "The remaining notes are on the crystal's structure and ground state.", "The crystal lies 60 meV per atom above another structure of this formula, one from OQMD in space group Pnma."]}, "run_times": {"this_property": ["r²SCAN single point with electric field gradients (6 atoms, 3,872 k-points): 21 s on 4 vCPUs (Intel Xeon).", "r²SCAN single point with electric field gradients on a coarser k-mesh as a check (6 atoms, 1,694 k-points): 21 s on 4 vCPUs (Intel Xeon).", "r²SCAN single point (6 atoms, 864 k-points): 16 s on 4 vCPUs (Intel Xeon).", "Together these used 3.9 vCPU-minutes."]}}